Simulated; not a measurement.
{"material": "amorphous Al₄₀Si₃₀Y₃₀ oxynitride with 12% N", "nominal_atomic_percent": {"Al": 15.65, "N": 7.31, "O": 53.58, "Si": 11.73, "Y": 11.73}, "how_its_cells_were_made": "The learned potential PET-MAD-S 1.6 cooled 6 melts of about 100 atoms (starting temperature 3700 to 4200 K) at 81 to 93 K/ps, with its pressure corrected to DFT's, to 45% of their starting temperature, and then to 300 K in a few ps. VASP, in r²SCAN+rVV10 without spin, then relaxed each glass's atoms and volume at 0 K. Springs kept the hot anions from pairing. So fast a quench leaves more disorder than a real glass has, and the composition may really crystallise or unmix.", "cell": "Number 3 of 6. One cell's values scatter about the glass's.", "atoms_in_the_cell": {"Al": 16, "N": 7, "O": 52, "Si": 11, "Y": 11}, "structure": {"method": "A learned potential's quench, last relaxed in r²SCAN+rVV10 by our DFT code.", "cubic_cell_side_angstrom": 10.844, "positions_angstrom": {"Al": [[0.03, 3.0, 2.08], [7.84, 7.1, 5.18], [6.96, 6.36, 9.08], [3.98, 6.45, 8.52], [7.81, 2.79, 2.41], [3.88, 9.38, 7.52], [2.94, 2.32, 3.58], [2.23, 5.79, 0.08], [6.86, 9.36, 7.8], [10.33, 9.05, 4.05], [9.34, 4.48, 4.05], [10.53, 8.51, 1.4], [2.46, 8.62, 10.2], [6.2, 0.51, 3.08], [9.15, 0.38, 1.6], [0.89, 6.08, 2.99]], "N": [[3.38, 6.95, 10.17], [9.22, 5.91, 5.2], [0.8, 5.3, 9.76], [1.42, 2.78, 8.68], [8.86, 0.13, 10.63], [9.43, 1.96, 2.49], [10.75, 0.31, 8.39]], "O": [[5.67, 0.1, 10.53], [0.04, 7.64, 2.92], [7.32, 3.08, 0.7], [9.25, 10.39, 5.03], [0.89, 10.15, 4.5], [7.9, 10.73, 8.29], [2.73, 5.42, 7.61], [3.06, 8.79, 3.69], [3.82, 3.02, 2.21], [1.21, 6.06, 4.76], [7.05, 5.6, 10.66], [6.6, 6.45, 4.23], [0.17, 5.38, 6.99], [6.42, 4.34, 6.17], [6.42, 2.24, 3.32], [8.49, 6.05, 8.32], [4.17, 7.64, 7.26], [9.46, 3.18, 5.17], [5.51, 5.53, 8.37], [0.85, 1.8, 6.39], [4.03, 6.21, 3.8], [3.53, 3.43, 4.82], [9.65, 8.93, 8.72], [5.37, 10.15, 7.56], [5.72, 5.1, 1.85], [7.51, 8.6, 6.23], [2.56, 3.95, 0.05], [7.05, 3.42, 8.48], [0.83, 8.31, 0.09], [10.18, 9.96, 2.34], [5.04, 3.54, 10.67], [8.43, 8.37, 3.96], [9.01, 7.78, 0.76], [4.54, 3.06, 7.73], [6.8, 8.12, 9.12], [2.09, 6.15, 1.76], [3.44, 1.39, 0.18], [2.79, 9.57, 6.08], [0.16, 3.05, 0.37], [7.97, 4.45, 2.98], [7.5, 10.76, 2.04], [9.61, 2.65, 8.12], [6.06, 8.01, 1.58], [10.73, 8.05, 5.71], [6.51, 10.41, 4.54], [3.46, 9.52, 0.53], [2.6, 9.52, 8.7], [3.14, 0.71, 4.29], [4.77, 0.15, 2.17], [1.23, 2.35, 3.18], [1.0, 7.39, 8.22], [10.66, 4.68, 2.81]], "Si": [[1.24, 5.81, 8.18], [10.73, 6.42, 5.69], [3.74, 2.92, 0.62], [0.18, 1.88, 7.94], [2.53, 10.11, 4.52], [4.32, 0.06, 0.63], [5.8, 4.0, 7.63], [7.83, 9.63, 4.9], [6.27, 4.35, 0.53], [9.39, 10.51, 9.09], [1.08, 3.6, 10.05]], "Y": [[4.03, 7.55, 2.04], [2.68, 3.12, 6.79], [7.49, 6.59, 2.22], [0.75, 9.44, 7.36], [8.7, 4.19, 7.03], [3.14, 7.2, 5.32], [5.44, 4.43, 4.01], [7.18, 1.59, 9.69], [7.14, 9.34, 0.29], [9.94, 7.08, 9.66], [10.51, 1.38, 4.56]]}}, "density": {"method": "The volume that VASP's r²SCAN+rVV10 gave after the learned potential's quench.", "known_error": "It was 4% from the measured density (root mean square) in 45 oxide glasses and dense films.", "g_per_cm3": 3.45}, "thermal_conductivity": {"method": "Calculated by the harmonic theory of Allen and Feldman, in r²SCAN+rVV10 without spin, by our plane-wave PAW DFT code. That relaxed the cell's atoms again at its volume, to 0.003 eV/Å, and found its force constants by perturbation theory, at 500 eV and Γ. They were interpolated to 4×4×4 wavevectors, with the long-ranged forces of the Born charges. A mode's diffusivity sums its couplings to the others by the heat flux, and we gave that sum's delta function a Gaussian's standard deviation of 1.4 meV, which is four spacings of the lower half of the modes. The modes have Bose–Einstein statistics, and the structure is frozen at every temperature. Anharmonicity, the long free paths of sound waves, any electrons' heat and a film's interfaces are left out.", "known_error": "It usually reads low, and it failed its check on films. For about 55 bulk oxide glasses at room temperature, it gave a median 0.8 of the measured value, and 0.65 to 1.1 for eight in ten. About a quarter of those were measured as diffusivities, which we multiplied by our own heat capacities. For 19 oxide and nitride films the median was 0.8 too, but that range was 0.5 to 1.6, and it predicted the changes between one laboratory's films no better than assuming none. In–Zn and In–Ga–Zn oxides read 0.45 to 0.75, and no oxide of Hf or Zr could be checked. Other temperatures are nearly unchecked, and the cold values can be much lower still, as Si₃N₄'s was at 100 K.", "at_300_k_w_per_m_k": 0.875, "along_x_y_and_z_at_300_k_w_per_m_k": [0.854, 0.901, 0.869], "by_temperature_w_per_m_k": {"100 K": 0.408, "150 K": 0.587, "200 K": 0.715, "250 K": 0.807, "300 K": 0.875, "400 K": 0.962, "500 K": 1.01, "600 K": 1.05}}, "dielectric_response": {"method": "Perturbation theory in r²SCAN+rVV10 by our DFT code, on a shifted 2×2×2 mesh, with the ions' part from the harmonic modes at Γ. One soft mode can dominate that part in a cell.", "known_error": "These weren't themselves checked against measurements. In 356 oxide cells both constants were a median 2% above those of a method in VASP, whose static constant erred by about 25% against measured oxides. That one was 1.6 to 1.8 times too high for five of nine films with much La or Zr, and only 0.4 to 0.6 of the four highest measured constants, those of Nb₂O₅, SrTa₂O₆, LaLuO₃ and a bismuth borate.", "electronic_dielectric_constant": 3.02, "static_dielectric_constant": 8.68, "mean_born_charges_e": {"Al": 2.63, "N": -2.27, "O": -1.93, "Si": 3.14, "Y": 3.62}}, "run_times": ["r²SCAN+rVV10 relaxation, perturbation theory with a field and Allen–Feldman sums in our DFT code (97 atoms): 447 s on 16 vCPUs (AMD EPYC)."]}